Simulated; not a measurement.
{"formula": "NaGaO2", "space_group": "Pna2_1", "property": "point defect", "of": {"defect": "O vacancy", "site": ["O", "4a", 0.0398, 0.5888, 0.3617]}, "method": {"name": "r²SCAN supercell at one k-point, searched from several starting structures in PBEsol, corrected for its size, and set against HSE06's band edges", "program": "VASP 6.6.1, with our DFT code for the band edges and the permittivity, and pydefect 0.10.1 for the correction", "known_error": "Seven anion vacancies' levels were 0.6 eV from measured ones on average; formation energies were 0.5 eV off for Schottky and Frenkel pairs, nearly all in halides, and a like calculation of neutral oxygen vacancies was 0.8 eV off."}, "notes": ["The remaining notes are on the crystal's structure and ground state.", "The gap in r²SCAN is typically 20 to 30% too narrow, by our tests."], "caution": "Some of these results are doubtful; see the notes after them.", "values": {"host_band_gap_eV": 4.66, "stable_charges": [2, 0], "further_charges_may_be_stable": true, "transition_levels": [{"charges": "+2/0", "above_valence_band_eV": 2.1, "below_conduction_band_eV": 2.56}], "formation_energy_with_fermi_level_at_valence_band_top_eV": {"+2": -3.66, "+1": -1.44, "0": 0.54}, "formation_energy_with_fermi_level_in_mid_gap_eV": 0.54, "growth_for_these_energies": {"favours_the_defect": "most", "chemical_potentials_from_elements_at_0_K_eV": {"O": -3.87}, "in_equilibrium_with": ["solid Na₇Ga₁₃", "solid Na₈Ga₂O₇ from the Materials Project"]}, "opposite_growth": {"chemical_potentials_from_elements_at_0_K_eV": {"O": -1.1}, "in_equilibrium_with": ["O₂ gas at 1000 K and 1 bar"], "adds_to_formation_energy_eV": 2.77}, "capture_of_a_carrier": {"charge_before": 2, "captures": "electron", "zero_phonon_line_eV": 2.43, "relaxation_energy_eV": 1.44, "mean_phonon_energy_meV": 27, "huang_rhys_factor": 53.6, "classical_barrier_to_nonradiative_capture_eV": 0.17, "emission_peak_if_radiative_eV": 0.99, "emission_width_at_300_K_eV": 0.67}}, "structure": {"cell": {"a": 5.516, "b": 7.189, "c": 5.284}, "sites": [["Na", "4a", 0.0673, 0.1225, 0], ["Ga", "4a", 0.0639, 0.6262, 0.0159], ["O", "4a", 0.0398, 0.5888, 0.3617], ["O", "4a", 0.1124, 0.1632, 0.4353]], "relaxed_in": "r²SCAN", "starting_structure": "a measured one from the Crystallography Open Database"}, "ground_state": {"method": "r²SCAN", "program": "our DFT code", "energy_above_hull_meV_per_atom": 0, "magnetic_order": "none"}, "notes_on_the_results": {"notes": ["Charges from +2 to 0 were calculated, in a supercell of 64 atoms whose images lie 10.5 Å apart. There, at one mean-value k-point, away from Γ, VASP relaxed eight defect structures with PBEsol, and then, with r²SCAN, the best at each charge that the defect held. A relaxation stops, often at its first step in the second functional, once it is predicted to gain under 4 meV more in the first or 8 meV in the second, and that gain is counted. One that runs out of steps may have up to 50 meV left. The size correction (after Kumagai and Oba) uses a static permittivity of 5.3 to 6.8 by axis. Of two sites it is on the one that is lowest at a charge of +2, by 0.29 eV in PBEsol. Its other charges were started only there, and on another site its levels may differ.", "Aligned by the mean electrostatic potential, HSE06's valence-band top lies 0.76 eV below r²SCAN's, and its conduction-band bottom 0.34 eV above r²SCAN's, whose gap is 3.56 eV with the supercell's settings. Unless it is said below, a deep level stays put while those edges move, so its depth changes by that edge's shift.", "The level (+2/0) takes more than one electron at once (negative U), and there the charge +1 lies 0.12 eV higher.", "At a charge of +2, one Ga atom nearby moves 1.0 Å away from the site, and then has 3 O at 1.81 Å, while one other Ga atom moves 0.5 Å away from the site. At a charge of 0, its 2 nearest Ga (at first 1.84 Å away) move about 0.25 Å inwards.", "At a charge of +2 the defect can capture an electron from the conduction-band bottom, which frees 2.43 eV. The atoms then move, by 10.4 amu^½ Å in mass-weighted distance, and give 1.44 eV to phonons, so the emission peaks at 0.99 eV. Of that relaxation, 0.32 eV is the correction for the cell's size, mostly for the ions' polarisation beyond it. The motion and its forces are only those within the cell. By the forces that set off that motion, the phonons' mean energy is 27 meV, and so the Huang–Rhys factor is 54. That makes the band 0.46 eV wide at half its height in the cold, and 0.67 eV at 300 K. The two states' parabolas cross 0.17 eV up, which is the classical barrier to capture without light. Any error in HSE06's gap passes into these energies. This capture is at the level (+2/+1), 2.22 eV above the valence-band top and 2.43 eV below the conduction-band bottom. That isn't among the levels above, since the state at a charge of +1 misses being stable by 0.12 eV where it comes nearest. In that state, with one unpaired electron and 65% of the atoms' spin on two Ga and three O, its 2 nearest Ga (at first 1.84 Å away) move about 0.05 Å outwards. Stiff modes rule the phonons' mean energy, so the Huang–Rhys factor is a lower bound. In our tests in GaN, this method's emission peaks were 0.15 to 0.9 eV too low.", "No run was made at a negative charge, since the search stops where PBEsol shows no level of the defect's own for more electrons, so such a state isn't ruled out.", "O₂ is taken as no richer than at 1000 K and 1 bar, and all else is at 0 K. With the Fermi level less than 1.83 eV above the valence-band top its energy is below zero, so it would form until it had pushed the Fermi level back.", "Only the nearest neighbours are listed, so longer bonds may be left out. HSE06 often makes so wide a gap too narrow, by a few tenths of an eV or, in the widest, by over 2 eV, so levels may lie further from one edge or both than is given, and one just inside the true gap may be missed. The edges' error also passes into the formation energies of charged states, and of those with a shallow or localised carrier."]}, "run_times": {"this_property": ["Our DFT code, r²SCAN single point (16 atoms, 48 k-points): 7 s on 4 vCPUs (AMD EPYC).", "Our DFT code, HSE06 single point with band energies (16 atoms, 36 k-points, bands at 1 k-point): 28 s on 16 vCPUs (Intel Xeon).", "Our DFT code, r²SCAN single point with band energies (16 atoms, 96 k-points, bands at 4 k-points): 17 s on 4 vCPUs (Intel Xeon 6975P-C).", "Our DFT code, r²SCAN DFPT Γ-point phonons, permittivity and Born charges with their ground state (16 atoms, 48 k-points, further k-points of its own for the field's response): 1.7 min on 4 vCPUs (Intel Xeon 6975P-C).", "pydefect, finite-size charge corrections, 9 runs: 2 to 3 s each on 4 vCPUs, summing to 20 s.", "Its runs, timed or not, include those on the perfect crystal, and any on an element, but not those behind its hull of competing phases."]}}